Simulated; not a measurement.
{"formula": "MnV4S8", "space_group": "F-43m", "property": "orbital make-up of the electronic states", "method": {"name": "r²SCAN, with Löwdin's projections of the states", "program": "our DFT code", "known_error": "In our tests on 61 crystals, our DFT code and VASP agreed within 0.05 eV on a centre and 1 point on a share nine times in ten, but another choice of orbitals often changes a share by 10 to 60% of itself, and typically moves a centre by 0.1 eV, or by 0.3 for an early metal's d and 0.7 for a metal's p."}, "notes": ["Our DFT code projects the states on free atoms' orbitals, made orthogonal by Löwdin's method, and our own script averages over energy, so counts and shares are approximate.", "A shell's centre is the mean energy of the middle 80% of its filled states, over all its element's atoms, and its marks are the means around their 10% and 90% points. Its count includes its share of the bonds, so a formally empty shell has one too.", "Energies are from the valence-band top, and states are counted down to −12 eV, or −17 for V 3d and S 3p. A shell may have gaps between its marks, so its centre is a mean and needn't be a level. Weight in a distant band can pull a mark far out, and the centre too.", "The shares of the highest filled and the lowest empty state are means over any states that are degenerate with them. Those within 0.3 eV can differ, since a flatter band nearby can outweigh that state.", "The rest of the states lies in shells that aren't named, such as most elements' outer s, or in no orbital, as between the atoms. Most metals' empty p shells aren't projected on, so their neighbours' counts and shares take in part of that weight.", "The remaining notes are on the crystal's structure and ground state.", "r²SCAN can choose the wrong magnetic order, or give one to a crystal that really has none."], "caution": "The crystal's structure or ground state is in some doubt; see the notes after the results.", "values": {"filled_shells": {"Mn 3d": {"electrons_per_atom": 5.3, "centre_eV": -2.84, "lower_mark_eV": -4.5, "upper_mark_eV": -1.0}, "V 3d": {"electrons_per_atom": 3.7, "centre_eV": -2.47, "lower_mark_eV": -6.1, "upper_mark_eV": -0.5}, "S 3p": {"electrons_per_atom": 4.6, "centre_eV": -3.37, "lower_mark_eV": -5.2, "upper_mark_eV": -1.4}}, "shares_within_0.3_eV_of_the_valence_band_top_percent": {"V 3d": 49, "S 3p": 36, "Mn 3d": 11, "the rest": 4}, "shares_within_0.3_eV_of_the_conduction_band_bottom_percent": {"V 3d": 83, "S 3p": 14, "Mn 3d": 1, "the rest": 2}, "shares_of_the_highest_filled_state_percent": {"S 3p": 49, "V 3d": 29, "Mn 3d": 16, "the rest": 6}, "shares_of_the_lowest_empty_state_percent": {"V 3d": 87, "Mn 3d": 4, "S 3p": 2, "the rest": 7}, "other_spins_edge_below_the_valence_band_top_eV": 0.95, "other_spins_edge_above_the_conduction_band_bottom_eV": 0.1, "top_and_bottom_have_opposite_spins": true}, "structure": {"cell": {"a": 9.83}, "sites": [["Mn", "4a", 0, 0, 0], ["V", "16e", 0.3891, 0.3891, 0.3891], ["S", "16e", 0.137, 0.137, 0.137], ["S", "16e", 0.6252, 0.6252, 0.6252]], "relaxed_in": "r²SCAN", "starting_structure": "a calculated one from the Alexandria database"}, "ground_state": {"method": "r²SCAN", "program": "our DFT code", "energy_above_hull_meV_per_atom": 0, "magnetic_order": "ferromagnetic"}, "notes_on_the_results": {"notes": ["The remaining notes are on the crystal's structure and ground state.", "Without a U, the gap in r²SCAN of a compound with moments on an open d shell can be several times too narrow."]}, "run_times": {"this_property": ["Our DFT code, r²SCAN single point with density of states (13 atoms, 5×5×5 k-mesh, 10×10×10 k-mesh for the density of states, spin-polarised): 31 s on 16 vCPUs (Intel Xeon)."]}}